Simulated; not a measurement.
{"step": "cyclo[C(CH3)(SiCl3)CHCHCHCH]* → cyclo[C(CH3)(SiCl2)CHCHCHCH]* + Cl*", "face": "PtSi(011)", "about": "Part of a network of reactions for the thermal atomic layer deposition of PtSi on itself. The slab was cut from the crystal at rev-vdW-DF2's lattice (a = 5.657, b = 3.626, c = 5.967 Å), and is 8.2 Å thick, with its lowest 50% of atoms held and Si outermost. In rev-vdW-DF2 it had the lowest surface energy of 37 endings of 9 low-index faces that aren't polar, each in its smallest cell, at chemical potentials midway between those of the film's equilibria with its two neighbouring solids. In rev-vdW-DF2's tests of this slab with Cl, CO and an adatom, a finer k-mesh than the energies' moved an energy of adsorption by up to 0.02 eV (1.4%), and more held layers by 0.11 eV (9.7%), where the percentages are of those energies' mean size.", "method": "Plane-wave PAW DFT in our DFT code. rev-vdW-DF2 made the structures and vibrations, from starts that learned potentials proposed, and r²SCAN+rVV10, optB88-vdW and RPBE are single points on those structures. optB88-vdW is close kin to rev-vdW-DF2, so their agreement shows little, and RPBE has no dispersion, so it binds large fragments too weakly. A star marks what is adsorbed. Each fragment is alone in its cell on a clean face, where a film that grows is crowded and rough. Energies are electronic, with no zero-point energy unless they say so. The slab is Pt48Si48, with its lowest 48 atoms held, in a cell of 1.58 nm² by 27.5 Å, with a dipole correction. Its k-mesh is 2×2 shifted for structures and 2×2 shifted for energies, which are extrapolated from a Gaussian smearing of 0.2 eV. Each energy had a search for lower electronic states. rev-vdW-DF2's also tested for a magnet, and the other methods have spin only where it found one. Wavenumbers are with the slab held still, so by the reduced mass the stretch of a bond to one of its atoms is too low, by up to about half where that atom is much the lighter. Reactants and products are each at their lowest found, and apart, from runs that aren't among those timed here. For a metal complex that any cycle doses, a whole silane, H2, O2, O3 and N2O, that is only among the forms in which it lands from the gas. Free molecules and solids were relaxed in rev-vdW-DF2 too, in cells and meshes of their own, and each method has one cutoff for them and the slab. Atoms count as bonded within 1.22 times the sum of their covalent radii plus 0.1 Å, and hollows of different stacking aren't told apart.", "search": "The learned potential PET-MAD began 18 scans and 40 guesses with the bonds half made, and refined the lowest, which it also tried at 24 other places. Another learned potential climbed from 32 copies of the lowest tops. DFT tried 1 of the lowest paths, and a lower one may exist. Moves between sites and conformers are taken to be faster than the step. One calculator jumped between all these structures, which is the likely cause of any warning on its trajectory's energy.", "known_errors": ["Against 15 barriers of small molecules on Ru, Rh, Ir and NiAl, derived from measurements (three are those of functionals that match molecular beams, one of them RPBE), the mean absolute error was 0.41 eV (46% of the mean size) in rev-vdW-DF2, 0.50 (55%) in r²SCAN+rVV10, 0.35 (39%) in optB88-vdW and 0.16 (18%) in RPBE. On average rev-vdW-DF2 put the 7 from the gas 0.56 eV (77%) too low, the 5 splittings on the surface 0.29 eV (31%) too low and the 3 recombinations 0.28 eV (22%) too high. In rev-vdW-DF2, 29 differences between them of over 0.2 eV (0.87 on average) were 58% off, and 86% had the right sign. So rev-vdW-DF2 missed our pass mark (0.2 eV and 25%, with differences under 50% off and 85% right in sign). RPBE met it. Trends between faces are barely tested. No measured case had a halogen, a precursor or a large ligand, or was on Mo or a silicide.", "A random 162 steps were searched again on PET-MAD alone, about three times as hard and from another seed. In rev-vdW-DF2 its top was over 0.1 eV lower (about 14% of a typical barrier) in 24, and that much higher in 11. Only 10 of the lower ones were converged saddles that lead to the products, and those were at most 0.5 eV lower.", "As a test of the program alone, VASP made r²SCAN+rVV10 single points on the same structures for 1099 steps of smaller fragments without spin. Its barriers differed from our DFT code's by a mean 0.004 eV (0.6% of their mean size), and by at most 0.03."], "outcome": "The top is a saddle that was converged on DFT's forces, with a negative curvature along its mode. DFT relaxations from its two sides gave the structures before and after it. Those could stop at 0.05 eV/Å, so either may be a shelf and no true minimum.", "top_above_the_reactants_eV": {"rev-vdW-DF2": 1.29, "r²SCAN+rVV10": 1.41, "optB88-vdW": 1.22, "RPBE": 1.02, "range": "0.39 eV, 32% of their mean size (0.19 eV without RPBE)"}, "top_above_the_free_molecule_eV": {"rev-vdW-DF2": -0.53, "r²SCAN+rVV10": -0.8, "optB88-vdW": -0.6, "RPBE": 0.65, "range": "1.45 eV, 225% of their mean size (0.27 eV without RPBE)", "signs": "differ, but only by RPBE's"}, "reaction_energy_eV": {"rev-vdW-DF2": -1.39, "r²SCAN+rVV10": -1.49, "optB88-vdW": -1.4, "RPBE": -1.03, "range": "0.46 eV, 35% of their mean size (0.10 eV without RPBE)", "signs": "agree"}, "rates": {"about": "By transition-state theory, at kT/h over the highest in free energy of the top and the two sides, with no tunnelling, diffusion or count of equivalent paths. Where two fragments meet, a constant is per site, and is to be multiplied by both coverages. The adsorbate's atoms vibrate harmonically on a rigid slab, with imaginary modes and those under 50 cm⁻¹ raised to that, which understates the entropy of what is loosely bound.", "°C": [200, 300, 400], "forward": {"rev-vdW-DF2_zero_point_change_to_the_top_eV": -0.05, "rev-vdW-DF2_prefactor_over_the_top_at_300_°C_per_s": "3.3e+13", "log10_rate_constant_per_s": {"rev-vdW-DF2": [0.3, 2.6, 4.3], "r²SCAN+rVV10": [-1.0, 1.6, 3.4], "optB88-vdW": [1.0, 3.3, 4.8], "RPBE": [3.1, 5.0, 6.3], "range": [4.1, 3.4, 2.9], "range_without_RPBE": [2.0, 1.7, 1.4]}}, "backward": {"rev-vdW-DF2_zero_point_change_to_the_top_eV": -0.05, "rev-vdW-DF2_prefactor_over_the_top_at_300_°C_per_s": "5.2e+13", "log10_rate_constant_per_s": {"rev-vdW-DF2": [-14.4, -9.5, -6.0], "r²SCAN+rVV10": [-16.8, -11.4, -7.7], "optB88-vdW": [-13.8, -8.9, -5.5], "RPBE": [-7.7, -3.9, -1.3], "range": [9.1, 7.5, 6.4], "range_without_RPBE": [3.0, 2.5, 2.2]}}, "from_the_gas": {"about": "Of an ideal gas that is trapped at every collision, and then either leaves or takes this step, on 15 sites a nm².", "collisions_per_site_and_s_at_10_Pa": [5500.0, 5000.0, 4600.0], "log10_chance_per_collision": {"rev-vdW-DF2": [-0.5, -1.2, -1.8], "r²SCAN+rVV10": [0.0, 0.0, -0.2], "optB88-vdW": [-0.1, -0.7, -1.3], "RPBE": [-12.9, -11.6, -10.7], "range": [12.9, 11.6, 10.5], "range_without_RPBE": [0.5, 1.2, 1.6]}}}, "in_rev-vdW-DF2": {"apart": {"cyclo[C(CH3)(SiCl3)CHCHCHCH]*": "C to 1 Si (×2)", "cyclo[C(CH3)(SiCl2)CHCHCHCH]*": "Si to 1 Pt; C to 1 Si (×2)", "Cl*": "Cl to 1 Si"}, "along_the_path": {"before": {"eV_against_the_top_on_the_structures_mesh": -1.1, "parting_Si6–Cl7_Å": 2.06, "bonded": "C to 1 Si (×2)"}, "top": {"eV_against_the_top_on_the_structures_mesh": 0.0, "parting_Si6–Cl7_Å": 2.85, "bonded": "Cl to 1 Si; C to 1 Si (×2)"}, "after": {"eV_against_the_top_on_the_structures_mesh": -0.23, "parting_Si6–Cl7_Å": 4.89, "bonded": "Cl to 1 Si; C to 1 Si (×2)"}}, "at_the_top": {"bonds_to_the_slab_Å": {"Cl7–Si(s)": [2.21], "C10–Si(s)": [1.93], "C12–Si(s)": [2.0]}, "own_bonds_Å": {"C1–C5": 1.54, "C5–Si6": 1.94, "Si6–Cl8": 2.07, "Si6–Cl9": 2.07, "C5–C10": 1.56, "C10–C12": 1.58, "C12–C14": 1.49, "C5–C16": 1.5, "C14–C16": 1.35}, "bader_charge_e": -1.55, "bader_charges_e": {"C1": -0.01, "C5": -0.55, "Si6": 2.13, "Cl7": -0.68, "Cl8": -0.71, "Cl9": -0.72, "C10": -0.6, "C12": -0.52, "C14": -0.03, "C16": -0.04}, "work_function_eV": {"clean": 5.07, "with_it": 4.83}, "moment_of_the_cell_μB": 0.63, "largest_move_of_a_slab_atom_Å": 0.25, "wavenumbers_cm-1": "105i 20 40 41 65 75 87 106 131 169 175 200 213 247 258 271 344 386 401 504 545 578 624 705 754 761 827 857 918 940 993 1027 1042 1074 1092 1117 1151 1195 1242 1318 1356 1427 1435 1555 2904 2914 2917 2978 3003 3080 3101", "structure_Å": "C1 0.00 0.00 2.39; H2 0.04 -0.84 1.68; H3 0.62 -0.27 3.26; H4 0.46 0.87 1.90; C5 -1.46 0.26 2.80; Si6 -1.46 1.84 3.93; Cl7 -0.88 3.97 2.12; Cl8 -0.27 1.60 5.61; Cl9 -3.38 2.32 4.53; C10 -2.47 0.57 1.66; H11 -2.96 1.55 1.81; C12 -3.62 -0.51 1.77; H13 -4.60 -0.01 1.94; C14 -3.21 -1.33 2.93; H15 -3.78 -2.20 3.27; C16 -2.07 -0.91 3.50; H17 -1.58 -1.39 4.36; Si(s) -0.45 4.25 -0.03; Si(s) -1.78 0.84 -0.12; Si(s) -3.94 -1.47 0.03"}}, "notes": ["cyclo[C(CH3)(SiCl3)CHCHCHCH]* is taken as it lands from the gas, with no full bond from its Si to the slab. A form with one may be much lower, and may be the one in which it lands on another face.", "The top's structure and vibrations were found without spin. Its single point has spin, which lowers it by 0.02 eV in rev-vdW-DF2."], "run_times": ["a search for a fragment's poses with the learned potential PET-MAD (113 atoms): 1,506 s on 16 vCPUs (Intel Xeon).", "a search for a step's saddles with the learned potential PET-MAD (113 atoms): 2,011 s on 16 vCPUs (AMD EPYC).", "rev-vdW-DF2 search for a saddle and its ends in our DFT code, with the learned potential PET-MAD choosing the steps (113 atoms): 981 s on 16 vCPUs (Intel Xeon).", "rev-vdW-DF2 relaxation of a slab in our DFT code (96 atoms): 43 s on 16 vCPUs (AMD EPYC).", "rev-vdW-DF2 single point on a slab in our DFT code, with a search for lower electronic states, 3 runs (96 to 113 atoms): 36 to 554 s each on 16 vCPUs (AMD EPYC, Intel Xeon).", "r²SCAN+rVV10 single point on a slab in our DFT code, with a search for lower electronic states, 2 runs (96 to 113 atoms): 139 to 346 s each on 16 vCPUs (AMD EPYC).", "optB88-vdW single point on a slab in our DFT code, with a search for lower electronic states, 2 runs (96 to 113 atoms): 39 to 400 s each on 16 vCPUs (AMD EPYC, Intel Xeon).", "RPBE single point on a slab in our DFT code, with a search for lower electronic states, 2 runs (96 to 113 atoms): 25 to 262 s each on 16 vCPUs (AMD EPYC).", "searches for saddles and their ends with a learned potential, and not DFT (113 atoms): 24 s on one shared H100.", "rev-vdW-DF2 force constants of an adsorbate by finite differences in our DFT code, 3 runs (113 atoms): 818 to 877 s each on 16 vCPUs (AMD EPYC)."]}